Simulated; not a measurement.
{"formula": "CsK2NpCl6", "space_group": "P2_1/c", "property": "Bader charges", "method": {"name": "r²SCAN+U (U = 1 eV on Np), with Bader's analysis of the density", "program": "our DFT code", "known_error": "In our tests on over 100 crystals, our DFT code's and VASP's mean charges of an element differed by 0.01 e in the median, and by about 0.3 e at most, in perchlorates, where our DFT code's match a calculation with all the electrons."}, "notes": ["A Bader charge is not an oxidation state: in a salt it's usually smaller, and in an alloy it also counts how the atoms share the space.", "Our own script averages the atoms' charges, and gives any maximum of the density on a bond between two like atoms of a non-metal or metalloid to those atoms.", "The values leave out spin–orbit coupling.", "The remaining notes are on the crystal's structure and ground state.", "The ground state's moments on neptunium are the spins alone, without the orbital moments that spin–orbit coupling brings. The real moments on neptunium, and their order, may be quite different, or they may vanish.", "With spin–orbit coupling a gap in r²SCAN+U is usually too narrow, so it needn't be nearer the real one than the gap without.", "r²SCAN+U can choose the wrong magnetic order, or give one to a crystal that really has none."], "caution": "The crystal's structure or ground state is in some doubt; see the notes after the results.", "values": {"mean_charges_e": {"Cs": 0.88, "K": 0.88, "Np": 2.11, "Cl": -0.79}, "mean_basin_volumes_Å3": {"Cs": 39.6, "K": 22.8, "Np": 21.2, "Cl": 38.2}}, "structure": {"cell": {"a": 7.772, "b": 8.137, "c": 13.471, "beta": 122.86}, "sites": [["Cs", "2a", 0, 0, 0], ["K", "4e", 0.2926, 0.0872, 0.7745], ["Np", "2d", 0.5, 0, 0.5], ["Cl", "4e", 0.1325, 0.055, 0.2868], ["Cl", "4e", 0.3179, 0.6591, 0.1005], ["Cl", "4e", 0.4322, 0.1948, 0.0597]], "relaxed_in": "r²SCAN+U (U = 1 eV on Np)", "starting_structure": "a calculated one from the Alexandria database"}, "ground_state": {"method": "r²SCAN+U", "program": "our DFT code", "energy_above_hull_meV_per_atom": 45, "magnetic_order": "ferromagnetic", "kind_of_order_is_decided_in_this_method": false}, "notes_on_the_results": {"notes": ["The basins leave out 6% of the cell, where the density is under 0.001 electrons per bohr³.", "The remaining notes are on the crystal's structure and ground state.", "The magnetic order is undecided, since the lowest states are too close to rank with confidence. The spins lie 7.8 Å or more apart and hardly couple, so they would be paramagnetic at all but the lowest temperatures."]}, "run_times": {"this_property": ["Our DFT code, r²SCAN+U single point with Bader charges (20 atoms, 64 k-points, spin-polarised): 2.4 min on 16 vCPUs (Intel Xeon)."]}}